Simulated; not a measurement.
{"material": "amorphous Sn₇₆Zr₁₄In₁₀ oxide", "family": "amorphous oxide semiconductors", "design": {"base": "Sn", "second": "In", "second_percent": 10, "third": "Zr", "third_percent": 14, "fourth": null, "fourth_percent": 0}, "nominal_atomic_percent": {"In": 3.39, "O": 66.1, "Sn": 25.76, "Zr": 4.75}, "method": "One cell of this glass, which learned potentials quenched from the melt and DFT then relaxed. One cell's values scatter about the glass's. Springs kept the hot anions from pairing. So fast a quench leaves more disorder than a real glass has, and the composition may really crystallise or unmix. VASP then calculated the cells in r²SCAN+rVV10 at one k-point, without spin. A cell counts as relaxed if no force is over 0.15 eV/Å. A learned potential proposes how the ions follow a strain or a field, and directions in which it slides are pinned. That can leave one cell's modulus a fifth too high. The moduli are Voigt's averages, an upper bound. Neighbours are counted within 1.32 times the cation's usual distance to its three nearest anions, and their means are over the cations. The mean bond length averages each kind of bond's median. The formation energy is from the elements' crystals and molecules, whose runs had their own cutoff and k-meshes, with no correction. The electrons' responses are plain r²SCAN's. ε∞ is from our DFT code, by perturbation theory on a 3×3×3 mesh, with the cells as VASP had relaxed them. The ions' part of κ is VASP's, with Born charges from a finite field at one k-point. The spectrum is VASP's, of independent electrons on a 3×3×3 mesh, with the empty bands raised by HSE06's shift. Tauc's line is fitted where α is 30,000 to 200,000 per cm, and no gap is given where it ends well below the cells' lowest transitions. The index is at 633 nm, from our DFT code's ε∞, with that spectrum's dispersion.", "check_against_measurements": {"summary": "Against measurements on dense films and bulk glasses of oxides and oxynitrides, this method's mean error, and its root-mean-square error in a change, were: density 1% low and 5% (45 cases); Young's modulus 18% low and 21% (29 cases); index 1% high and 3% (34 cases); dielectric constant κ 3% low and 37% (76 cases); Tauc gap 13% low and 23% (31 cases, and 1 with no value). Over amorphous materials of all sorts, they were 1% high and 2% for 50 bond lengths, and 1% high and 13% for 53 coordination numbers. No formation energy or thermal conductivity was compared. Those cases had ε∞ from VASP's finite field at one k-point, so the index and κ with our DFT code's ε∞ haven't been compared with measurements.", "properties": {"density": {"bar": "met", "least_change_taken_as_resolved": "12%"}, "Young's modulus": {"bar": "missed, with an error in a change of 21% (23% among films), against a bar of 11% and 64% for predicting no change", "least_change_taken_as_resolved": "26%"}, "refractive index": {"bar": "missed, with an error in a change of 4.1% among films, against a bar of 3.5% and 19% for predicting no change", "least_change_taken_as_resolved": "7%"}, "dielectric constant κ": {"bar": "missed, with an error in a change of 37% (45% among films), against a bar of 15% and 90% for predicting no change", "least_change_taken_as_resolved": "57%"}, "mean bond length": {"bar": "missed, with an error in a change of 2.7% among films, against a bar of 2% and 22% for predicting no change", "least_change_taken_as_resolved": "4%"}, "mean coordination number": {"bar": "missed, with an error in a change of 13% (15% among films), against a bar of 10% and 69% for predicting no change", "least_change_taken_as_resolved": "17%"}}}, "atoms_in_the_cell": {"In": 4, "O": 66, "Sn": 26, "Zr": 4}, "density_g_per_cm3": 6.307, "youngs_modulus_gpa": 109.351, "mean_coordination": 5.794, "mean_bond_length_angstrom": 2.084, "formation_energy_ev_per_atom": -1.956, "static_dielectric_constant": 15.403, "refractive_index": 2.106, "tauc_gap_ev": 2.715, "bulk_modulus_gpa": 115.161, "shear_modulus_gpa": 40.749, "electronic_dielectric_constant": 4.246, "hse06_gap_between_levels_at_gamma_ev": 2.604, "failures": [], "structure_from_the_learned_potential": {"cubic_cell_side_angstrom": 10.942, "positions_angstrom": {"In": [[2.94, 9.803, 4.374], [5.006, 4.373, 8.172], [8.684, 5.196, 2.362], [5.446, 4.839, 0.438]], "O": [[9.132, 2.845, 6.627], [9.358, 6.653, 0.861], [5.048, 6.342, 7.363], [3.314, 8.126, 2.937], [10.019, 1.342, 4.291], [7.01, 4.133, 1.721], [10.18, 3.198, 9.509], [9.902, 0.967, 0.82], [4.452, 3.268, 1.522], [6.174, 0.026, 10.611], [1.652, 2.401, 0.07], [8.869, 3.554, 3.745], [7.701, 1.36, 2.369], [10.468, 7.472, 6.217], [7.948, 1.838, 9.017], [4.07, 5.349, 9.854], [1.039, 5.637, 9.776], [8.323, 5.489, 5.926], [7.361, 7.906, 9.043], [9.363, 10.311, 9.687], [1.565, 7.989, 8.731], [6.582, 6.722, 0.737], [8.108, 9.441, 1.432], [4.417, 8.204, 9.542], [7.597, 8.493, 6.329], [6.982, 4.763, 9.765], [2.125, 3.31, 8.638], [9.858, 10.4, 7.088], [0.775, 3.561, 5.053], [2.352, 8.205, 5.577], [2.336, 5.833, 4.354], [2.285, 1.822, 6.322], [2.227, 7.124, 0.782], [0.046, 9.118, 0.729], [3.093, 2.227, 3.856], [10.9, 4.731, 7.1], [2.224, 5.954, 7.039], [5.156, 9.169, 1.262], [7.752, 0.362, 5.359], [9.35, 8.937, 4.109], [0.62, 8.068, 2.953], [4.813, 8.759, 6.353], [4.437, 0.08, 5.071], [3.925, 3.938, 6.337], [4.597, 5.947, 1.997], [4.783, 2.604, 9.293], [0.834, 2.042, 2.581], [2.38, 9.487, 10.688], [6.627, 10.141, 7.924], [5.092, 0.892, 2.386], [5.744, 1.408, 6.814], [0.966, 10.619, 4.926], [3.515, 0.839, 0.196], [10.226, 5.987, 4.051], [10.023, 8.108, 8.891], [9.246, 5.673, 8.9], [4.052, 0.098, 8.741], [1.853, 4.442, 1.605], [0.824, 0.478, 9.251], [7.841, 7.006, 3.19], [6.298, 9.411, 3.62], [5.942, 2.794, 4.562], [2.418, 10.732, 2.528], [9.955, 3.886, 1.258], [6.816, 3.747, 7.299], [5.212, 6.818, 4.424]], "Sn": [[0.457, 9.471, 9.709], [8.561, 9.331, 8.116], [2.806, 6.854, 9.829], [6.562, 10.607, 1.814], [4.189, 2.048, 5.535], [0.618, 4.081, 0.023], [7.347, 2.315, 5.916], [3.79, 6.723, 5.781], [9.817, 10.547, 5.17], [6.078, 2.61, 2.552], [1.876, 3.906, 6.787], [8.444, 3.833, 8.493], [7.992, 6.481, 10.306], [2.723, 1.6, 9.41], [8.596, 7.232, 5.093], [5.994, 1.043, 8.85], [1.192, 1.654, 4.511], [0.838, 7.181, 4.73], [1.924, 9.005, 1.644], [9.866, 4.324, 5.36], [9.71, 2.129, 2.371], [9.843, 1.264, 9.86], [5.678, 8.134, 8.002], [4.332, 10.019, 10.555], [2.718, 5.997, 2.391], [6.17, 10.035, 5.541]], "Zr": [[0.121, 6.513, 8.074], [2.851, 1.911, 1.781], [5.704, 7.566, 2.613], [9.544, 8.357, 2.01]]}}, "structure_relaxed_by_dft": {"cubic_cell_side_angstrom": 10.935, "positions_angstrom": {"In": [[2.943, 9.797, 4.395], [5.025, 4.383, 8.163], [8.667, 5.18, 2.366], [5.426, 4.823, 0.439]], "O": [[9.141, 2.832, 6.63], [9.349, 6.637, 0.853], [5.063, 6.346, 7.356], [3.326, 8.132, 2.943], [10.015, 1.332, 4.287], [6.998, 4.119, 1.713], [10.166, 3.207, 9.52], [9.92, 0.964, 0.823], [4.432, 3.252, 1.517], [6.172, 0.021, 10.596], [1.691, 2.435, 0.081], [8.843, 3.536, 3.764], [7.693, 1.354, 2.351], [10.452, 7.469, 6.22], [7.933, 1.846, 9.026], [4.068, 5.337, 9.839], [1.031, 5.642, 9.775], [8.318, 5.472, 5.918], [7.346, 7.893, 9.038], [9.342, 10.312, 9.688], [1.551, 7.995, 8.719], [6.567, 6.711, 0.738], [8.096, 9.413, 1.426], [4.402, 8.202, 9.514], [7.59, 8.486, 6.324], [6.97, 4.75, 9.755], [2.106, 3.311, 8.634], [9.848, 10.386, 7.088], [0.783, 3.551, 5.051], [2.344, 8.199, 5.591], [2.337, 5.833, 4.371], [2.293, 1.816, 6.331], [2.293, 7.147, 0.757], [0.047, 9.103, 0.727], [3.1, 2.219, 3.862], [10.901, 4.732, 7.092], [2.246, 5.957, 7.083], [5.142, 9.151, 1.253], [7.755, 0.362, 5.35], [9.361, 8.922, 4.104], [0.64, 8.04, 2.941], [4.798, 8.761, 6.34], [4.449, 0.086, 5.064], [3.927, 3.945, 6.329], [4.595, 5.919, 2.019], [4.779, 2.61, 9.277], [0.836, 2.046, 2.583], [2.365, 9.509, 10.675], [6.625, 10.14, 7.913], [5.08, 0.878, 2.374], [5.756, 1.425, 6.806], [0.969, 10.608, 4.937], [3.513, 0.832, 0.185], [10.223, 5.973, 4.049], [10.005, 8.108, 8.899], [9.225, 5.678, 8.878], [4.055, 0.1, 8.719], [1.777, 4.508, 1.642], [0.819, 0.495, 9.252], [7.837, 6.994, 3.185], [6.304, 9.404, 3.61], [5.932, 2.787, 4.543], [2.412, 10.726, 2.54], [9.928, 3.872, 1.263], [6.824, 3.752, 7.274], [5.223, 6.81, 4.435]], "Sn": [[0.457, 9.476, 9.701], [8.548, 9.327, 8.124], [2.802, 6.838, 9.785], [6.555, 10.591, 1.794], [4.193, 2.048, 5.545], [0.61, 4.091, 0.042], [7.357, 2.33, 5.881], [3.79, 6.72, 5.783], [9.818, 10.532, 5.171], [6.066, 2.597, 2.539], [1.882, 3.913, 6.787], [8.44, 3.829, 8.483], [7.974, 6.47, 10.298], [2.729, 1.611, 9.4], [8.58, 7.218, 5.09], [5.988, 1.047, 8.839], [1.199, 1.651, 4.511], [0.83, 7.184, 4.733], [1.936, 9.005, 1.636], [9.871, 4.316, 5.356], [9.703, 2.121, 2.375], [9.829, 1.27, 9.857], [5.673, 8.144, 7.987], [4.324, 10.008, 10.536], [2.713, 6.028, 2.398], [6.174, 10.028, 5.525]], "Zr": [[0.107, 6.516, 8.076], [2.853, 1.875, 1.79], [5.713, 7.553, 2.611], [9.545, 8.34, 2.001]]}}, "run_times": ["r²SCAN response to a field in our DFT code, 4 runs (98 to 103 atoms): 27 to 45 s each on one H100."]}